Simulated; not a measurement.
{"formula": "SrSbF7", "space_group": "P-1", "property": "lattice thermal conductivity", "of": {"temperature_K": 300}, "method": {"name": "the phonons' Boltzmann equation with three-phonon, four-phonon and isotope scattering, and wave-like tunnelling between branches, on forces from r²SCAN", "program": "The DFT code, phono3py 4.13 and FourPhonon 1.3, with our own scripts for the force constants", "known_error": "In our test of r²SCAN near 300 K on 7 crystals with such strongly damped phonons, it was typically a factor of 1.4 from the measured value, and mostly too low."}, "notes": ["The crystal is taken as perfectly ordered, and any mixing of its elements on one kind of site, as in a solid solution, would usually lower the conductivity, and greatly if their masses differ widely.", "The conductivity is a mean over directions, for the perfect lattice as it is at 0 K, whether or not that survives to this temperature.", "The force constants were fitted to the forces in 142 randomly displaced supercells, with Born charges found by perturbation theory with r²SCAN.", "The strongest bonds set the cubic forces' share, which says little of a loosely held atom.", "The carriers' medians are weighted by the heat that each mode carries, and that of the free path needn't be the product of the other two. These medians follow whichever modes still carry the heat, so more scattering can raise them.", "Branches are counted from the lowest at each wavevector.", "The phonons' mesh has 385 wavevectors, and a listed mode's share of the heat is that of all its equivalent wavevectors together. The modes nearest Γ also stand for the longer waves that the mesh misses, so their shares, and those of the lowest frequencies, depend on the mesh. The four-phonon rates are sampled at random, so the lifetime and share of a mode that is scattered mostly that way can be far off.", "Tunnelling between branches is in the conductivity, and is left out of the shares of the heat and of the medians.", "An element's sites are numbered in the order in which the structure lists them.", "Wavevectors q are in the reciprocal axes of the conventional cell.", "The values leave out spin–orbit coupling.", "The remaining notes are on the crystal's structure and ground state.", "The gap of a halide in r²SCAN is typically 25 to 35% too narrow, by our tests."], "caution": "Some of these results are doubtful; see the notes after them.", "values": {"conductivity_W_per_m_K": 0.97, "conductivity_by_axis_W_per_m_K": {"a": 1.2, "b": 0.81, "c": 0.89}, "principal_conductivities_W_per_m_K": [0.79, 0.89, 1.2], "isotopically_pure_conductivity_W_per_m_K": 0.97, "conductivity_in_100_nm_grains_W_per_m_K": 0.88, "conductivity_by_axis_within_one_100_nm_grain_W_per_m_K": {"a": 1.1, "b": 0.73, "c": 0.79}, "frequency_below_which_heat_is_carried_in_100_nm_grains_cm-1": {"50%": 39, "90%": 198}, "percent_of_heat_by_the_lowest_three_branches_in_100_nm_grains": 63, "lattice_thermal_diffusivity_mm2_per_s": 0.42, "isochoric_heat_capacity_MJ_per_m3_K": 2.31, "heat_carriers": {"median_free_path_nm": 7.1, "median_speed_km_per_s": 2.0, "median_lifetime_ps": 3.4, "percent_of_heat_capacity_that_carries_half_the_heat": 0.77}, "frequency_below_which_heat_is_carried_cm-1": {"50%": 35, "90%": 180}, "percent_of_heat_by_frequency_cm-1": {"0 to 50": 66, "50 to 100": 14, "100 to 150": 7, "150 to 200": 4, "200 to 250": 1, "250 to 300": 2, "300 to 350": 2, "over 350": 4}, "percent_of_heat_by_branch": {"1": 25, "2": 25, "3": 18, "4": 4, "5": 2, "6": 1, "7 to 54": 24}, "modes_that_carry_the_most_heat": [{"branch": 1, "at": "q = (1/11, 0, 0)", "equivalent_wavevectors": 2, "frequency_cm-1": 9, "speed_km_per_s": 2.6, "lifetime_ps": 36, "percent_of_heat": 4.7}, {"branch": 3, "at": "q = (1/11, 0, 0)", "equivalent_wavevectors": 2, "frequency_cm-1": 27, "speed_km_per_s": 4.0, "lifetime_ps": 9.8, "percent_of_heat": 2.9}, {"branch": 2, "at": "q = (0, 1/7, 0)", "equivalent_wavevectors": 2, "frequency_cm-1": 14, "speed_km_per_s": 2.7, "lifetime_ps": 20, "percent_of_heat": 2.8}, {"branch": 2, "at": "q = (0, 0, 1/5)", "equivalent_wavevectors": 2, "frequency_cm-1": 20, "speed_km_per_s": 2.6, "lifetime_ps": 13, "percent_of_heat": 2.2}, {"branch": 3, "at": "q = (0, 1/7, 0)", "equivalent_wavevectors": 2, "frequency_cm-1": 26, "speed_km_per_s": 3.8, "lifetime_ps": 7.9, "percent_of_heat": 2.2}, {"branch": 2, "at": "q = (1/11, 0, 0)", "equivalent_wavevectors": 2, "frequency_cm-1": 13, "speed_km_per_s": 2.1, "lifetime_ps": 18, "percent_of_heat": 1.5}, {"branch": 1, "at": "q = (0, 0, 1/5)", "equivalent_wavevectors": 2, "frequency_cm-1": 10, "speed_km_per_s": 1.7, "lifetime_ps": 20, "percent_of_heat": 1.5}, {"branch": 3, "at": "q = (1/11, 0, 1/5)", "equivalent_wavevectors": 2, "frequency_cm-1": 32, "speed_km_per_s": 3.6, "lifetime_ps": 5.6, "percent_of_heat": 1.5}], "heat_capacity_weighted_anharmonic_linewidth_percent_of_frequency": 5.7, "that_linewidth_without_four_phonon_scattering_percent": 3.5, "cubic_forces_at_classical_thermal_displacements_percent_of_harmonic": 18, "four_phonon_percent_of_heat_carrying_phonons_scattering": 24, "tunnelling_percent_of_conductivity": 30}, "structure": {"cell": {"a": 4.716, "b": 7.368, "c": 8.068, "alpha": 104.03, "beta": 83.98, "gamma": 98.64}, "sites": [["Sr", "2i", 0.2423, 0.3234, 0.3459], ["Sb", "2i", 0.3296, 0.1828, 0.8203], ["F", "2i", 0.0947, -0.0506, 0.8206], ["F", "2i", 0.1923, 0.1822, 0.6064], ["F", "2i", 0.0365, 0.3173, 0.9388], ["F", "2i", 0.2547, 0.6005, 0.5808], ["F", "2i", 0.4266, 0.5914, 0.1969], ["F", "2i", 0.5377, 0.8074, 0.9631], ["F", "2i", 0.6191, 1.0373, 0.705]], "relaxed_in": "r²SCAN", "starting_structure": "a guess, made by putting other elements into another crystal's structure, and relaxing or resizing it with learned potentials"}, "ground_state": {"method": "r²SCAN", "program": "dft", "energy_above_hull_meV_per_atom": 0, "magnetic_order": "none"}, "notes_on_the_results": {"notes": ["The direction of the lowest principal value lies 16° from the normal to a and c.", "The conductivity would be 32% higher without four-phonon scattering, and unchanged in the relaxation-time approximation.", "Our own correction for the longest sound waves, which phono3py's mesh samples poorly, gives 10% of the conductivity.", "The grains' walls are taken to scatter every phonon. The conductivity in grains includes 0.30 W/(m K) of tunnelling, which was calculated again with the walls' scattering added to the modes' widths. The values by axis within one grain include tunnelling.", "Tunnelling isn't calculated again for the mean values without four-phonon scattering and with one isotope of each element, but is held at 0.30 W/(m K).", "By the fitted force constants, the lowest optical mode at Γ is 50 cm⁻¹, moving the atoms mostly along a, with 50% of its kinetic energy on Sb and 47% on F (11% on F7 and 11% on F2); and the lowest mode of the waves that double the cell, at q = (0, 0, 1/2), is 27 cm⁻¹, moving the atoms mostly along a, with 44% of its kinetic energy on Sr, 31% on F and 25% on Sb. Under 40 cm⁻¹ the fit can be off by tens of cm⁻¹, and can hide a weak instability. A mode can be low because its atoms are heavy, so these shares needn't show which atom is held most loosely.", "At 300 K its phonons are strongly damped. Heat then also shifts their frequencies, which is left out, and can change the value by a third or more.", "A separate calculation of its harmonic spectrum, by frozen waves, found no imaginary mode at its own wavevectors.", "The remaining notes are on the crystal's structure and ground state.", "The crystal's relaxation moved far from the starting structure."]}, "run_times": {"this_property": ["Drawing of randomly displaced supercells: 3 s on 4 vCPUs (AMD EPYC).", "r²SCAN single point, 128 runs: from 7 s (72 atoms, 4 k-points) to 22 s (90 atoms, 6 k-points) on 16 vCPUs (AMD EPYC), summing to 25 min.", "r²SCAN single point, 18 runs (54 atoms): from 9 s (4 k-points) to 19 s (6 k-points) on 4 vCPUs (AMD EPYC), summing to 4.3 min.", "r²SCAN DFPT permittivity and Born charges with their ground state (18 atoms, 36 k-points, further k-points of its own for the field's response): 20 s on 16 vCPUs (AMD EPYC).", "phono3py and FourPhonon, phonon Boltzmann transport with three-phonon scattering and randomly sampled four-phonon processes, after a fit of force constants to given forces (18 atoms, 385 three-phonon q-points): 12 min on 16 vCPUs (AMD EPYC).", "Together these used 10 vCPU-hours."]}}